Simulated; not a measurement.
{"formula": "MgAu12Al6", "space_group": "R-3", "property": "electric field gradients and quadrupole couplings", "method": {"name": "r²SCAN", "program": "dft", "known_error": "These runs use's own PAW data, which differ from the ground state's."}, "notes": ["The gradients are for atoms at rest. Vzz is the tensor's principal value of largest size. A coupling is the size of eQVzz/h, for the isotope's tabulated quadrupole moment Q (Stone, IAEA, INDC(NDS)-0833, 2021). A site's number counts its element's sites in the structure's order.", "Spin–orbit coupling is left out, which can move the gradients at and beside Au. In our tests it moved some heavy elements' by next to nothing, and Bi's in Bi₂Se₃ by over half."], "caution": "Some of these results are doubtful; see the notes after them.", "structure": {"cell": {"a": 11.925, "c": 8.085}, "sites": [["Mg", "3a", 0, 0, 0], ["Au", "18f", 0.0168, 0.1467, 0.3504], ["Au", "18f", 0.062, 0.5015, 0.6848], ["Al", "18f", 0.0194, 0.7477, 0.2724]], "relaxed_in": "r²SCAN", "starting_structure": "a calculated one from the Alexandria database"}, "values": {"sites": {"Mg": {"Vzz_1e21_V_per_m2": 2.14, "asymmetry": 0.0, "isotope": "25Mg", "quadrupole_coupling_size_MHz": 10.3, "highest_NQR_line_MHz": 3.09}, "Au1": {"Vzz_1e21_V_per_m2": 12.7, "asymmetry": 0.7, "Vzz_axis": "at 82° to its shortest bond (to Al)", "isotope": "197Au", "quadrupole_coupling_size_MHz": 167, "highest_NQR_line_MHz": 90.2}, "Au2": {"Vzz_1e21_V_per_m2": 21.2, "asymmetry": 0.56, "Vzz_axis": "at 74° to its shortest bond (to Al)", "isotope": "197Au", "quadrupole_coupling_size_MHz": 280, "highest_NQR_line_MHz": 147}, "Al": {"Vzz_1e21_V_per_m2": 2.47, "asymmetry": 0.99, "isotope": "27Al", "quadrupole_coupling_size_MHz": 8.74, "highest_NQR_line_MHz": 2.32}}}, "ground_state": {"method": "r²SCAN", "program": "dft", "energy_above_hull_meV_per_atom": 69, "magnetic_order": "none"}, "notes_on_the_results": {"notes": ["By Löwdin's projections in the DFT code, Au1's d orbitals hold 9.69 electrons, and dxy + dx²−y² − (dxz + dyz)/2 − dz² is −0.06, with z along the axis of Vzz; Au2's d orbitals hold 9.66 electrons, and dxy + dx²−y² − (dxz + dyz)/2 − dz² is −0.03, with z along the axis of Vzz. These counts move charge from anions to cations, so they compare only between sites with like neighbours, and to about 0.03 electron. A positive imbalance makes Vzz more positive, but uneven p orbitals, which aren't counted, often outweigh it.", "The gradient at Au1 and Au2 is less sure than the known error says. Those of linear gold(I) were 11 to 38% too small, and those of square-planar gold(III) up to 1.9 mm/s off, most of all where the measured one is near zero.", "At Mg and Al, a coarser mesh of k-points may change the gradient by up to a quarter, or by 0.04 × 10²¹ V/m² where it is small.", "Where the asymmetry is near 1, Vzz's sign and axis say little."]}, "run_times": {"this_property": ["r²SCAN single point with electric field gradients (19 atoms, 9×9×9 k-mesh): 48 s on 16 vCPUs (Intel Xeon).", "r²SCAN single point with electric field gradients on a coarser k-mesh as a check (19 atoms, 7×7×7 k-mesh): 2.8 min on 4 vCPUs (Intel Xeon).", "r²SCAN single point (19 atoms, 7×7×7 k-mesh): 37 s on 16 vCPUs (Intel Xeon).", "Together these used 34 vCPU-minutes."]}}